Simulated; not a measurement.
{"formula": "SrPd3As", "space_group": "P4/nmm", "property": "orbital make-up of the electronic states", "method": {"name": "r²SCAN, with Löwdin's projections of the states", "program": "our DFT code", "known_error": "In our tests on 61 crystals, our DFT code and VASP agreed within 0.05 eV on a centre and 1 point on a share nine times in ten, but another choice of orbitals often changes a share by 10 to 60% of itself, and typically moves a centre by 0.1 eV, or by 0.3 for an early metal's d and 0.7 for a metal's p."}, "notes": ["Our DFT code projects the states on free atoms' orbitals, made orthogonal by Löwdin's method, and our own script averages over energy, so counts and shares are approximate.", "A shell's centre is the mean energy of the middle 80% of its filled states, over all its element's atoms, and its marks are the means around their 10% and 90% points. Its count includes its share of the bonds, so a formally empty shell has one too.", "Energies are from the Fermi level, and states are counted down to −12 eV, or −17 for As 4s and As 4p. A shell may have gaps between its marks, so its centre is a mean and needn't be a level. Weight in a distant band can pull a mark far out, and the centre too.", "Densities of states are of both spins, and are converged to about 5%, except beside narrow peaks and in dips. Those at the Fermi level are averaged over about 0.1 eV, so beside a steep edge they take in its tail.", "The rest of the states lies in shells that aren't named, such as most elements' outer s, or in no orbital, as between the atoms. Most metals' empty p shells aren't projected on, so their neighbours' counts and shares take in part of that weight.", "The empty d shell of Sr is projected on for the shares, and not for the counts.", "The d shell of Sr is wide enough to take in part of the neighbours' states, so its weight at the Fermi level can be too high."], "structure": {"origin_choice": 2, "cell": {"a": 5.976, "c": 5.481}, "sites": [["Sr", "2a", 0.75, 0.25, 0], ["Pd", "2c", 0.25, 0.25, 0.1702], ["Pd", "4e", 0, 0, 0.5], ["As", "2c", 0.25, 0.25, 0.7333]], "relaxed_in": "r²SCAN", "starting_structure": "a calculated one, made by putting other elements into a structure from the Materials Project or the Crystallography Open Database and relaxing it with the learned potential PET-OMat"}, "values": {"filled_shells": {"Pd 4d": {"electrons_per_atom": 9.4, "centre_eV": -2.75, "lower_mark_eV": -4.5, "upper_mark_eV": -1.3}, "As 4s": {"electrons_per_atom": 1.6, "centre_eV": -11.81, "lower_mark_eV": -12.3, "upper_mark_eV": -7.1}, "As 4p": {"electrons_per_atom": 3.8, "centre_eV": -3.84, "lower_mark_eV": -5.7, "upper_mark_eV": -0.6}}, "states_at_the_fermi_level_per_eV_per_atom": 0.49, "mean_states_per_eV_per_atom_in_ranges_from_the_fermi_level": {"−1.5 to 0 eV": 0.66, "−0.3 to 0 eV": 0.54, "0 to 0.3 eV": 0.41, "0 to 1.5 eV": 0.27}, "shares_at_the_fermi_level_percent": {"Pd 4d": 52, "As 4p": 28, "Sr 4d": 6, "As 4s": 1, "the rest": 13}, "states_at_the_fermi_level_per_eV_per_atom_of_its_element": {"Sr 4d": 0.14, "Pd 4d": 0.42, "As 4s": 0.013, "As 4p": 0.69}}, "ground_state": {"method": "r²SCAN", "program": "our DFT code", "energy_above_hull_meV_per_atom": 0, "magnetic_order": "none"}, "notes_on_the_results": {"notes": ["Within 1.5 eV of the Fermi level the density of states, per eV and atom and averaged over about 0.1 eV, is highest (0.93) at −1.30 eV. Within 1.5 eV of the Fermi level it is lowest (0.15) at +0.95 eV."]}, "run_times": {"this_property": ["Our DFT code, r²SCAN single point with density of states, 2 runs (10 atoms, 252 k-points, 1,452-point k-mesh for the density of states): 17 to 20 s each on 16 vCPUs (AMD EPYC).", "Of these, the runs added for the analysis of the shells (methods run: r²SCAN) used 4.5 vCPU-minutes.", "Of these, the runs added for the analysis of the Fermi level (methods run: r²SCAN) used 5.3 vCPU-minutes.", "A calculation may also rest on runs that weren't added for it."]}}